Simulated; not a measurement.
{"series": "Permittivity and gap: anatase TiO₂ with 1 M for Ti in 8 formula units, as a (001) film at +2% biaxial strain", "what_changes": "M", "about": "These values are gathered from the members' own records, and the series may have further members that aren't given here. A pair of members is compared in the methods that have both. The methods disagree on it if two put it in opposite orders, each by more than any stated margin, and it's otherwise too close to tell if one is within that margin. Signs are counted likewise. A percentage is null where the mean size is within the margin. Agreement between methods doesn't show that they're right.", "quantities": [{"quantity": "1000 over the static permittivity normal to the film", "methods_and_checks": ["DFT in VASP at 0 K, in small ordered cells, from structures that the learned potential PET-MAD proposed. Each functional has its own relaxations. A ferroelectric cell's permittivity is that of one frozen domain. So a dopant or strain that makes it more polar can lower it here, and yet raise it at room temperature, by bringing the Curie point nearer. No such permittivity has a check against measurements. Of the checks against measurements that bear on such cells, r²SCAN+rVV10 passed 1 and missed 4, as the members' records say. It missed the check of changes with doping and alloying. A doped cell is one arrangement in one shape of cell, either of which can decide the sign of a change."], "members": [{"member": "Hf", "note": "By formal charges, its ions' shifts give a polarisation in µC/cm² of 1.9 in r²SCAN+rVV10, 2.3 in PBEsol and 1.9 in the LDA. Its own record lists a doubt.", "r²SCAN+rVV10": 31.8, "PBEsol": 29.0, "LDA": 34.2}, {"member": "Si", "r²SCAN+rVV10": 43.4, "PBEsol": 41.1, "LDA": 43.5}, {"member": "Sn", "note": "By formal charges, its ions' shifts give a polarisation in µC/cm² of 0.8 in r²SCAN+rVV10, 1.4 in PBEsol and 0 in the LDA. Its own record lists a doubt.", "r²SCAN+rVV10": 37.7, "PBEsol": 33.9, "LDA": 42.7}, {"member": "Zr", "note": "By formal charges, its ions' shifts give a polarisation in µC/cm² of 2.2 in r²SCAN+rVV10, 2.4 in PBEsol and 2.1 in the LDA. Its own record lists a doubt.", "r²SCAN+rVV10": 30.8, "PBEsol": 28.3, "LDA": 33.4}], "agreement": {"margin": 0.5, "all methods": {"on_each_member's_sign": {"agree": 4, "disagree": 0}, "on_each_pair's_order": {"agree": 6, "disagree": 0}}, "PBEsol against r²SCAN+rVV10": {"on_each_member's_sign": {"agree": 4, "disagree": 0}, "on_each_pair's_order": {"agree": 6, "disagree": 0}, "mean_difference": -2.85, "mean_absolute_difference_as_percent_of_the_mean_size": 7.9, "mean_absolute_difference_in_changes_between_members_as_percent_of_their_mean_size": 11.0}, "LDA against r²SCAN+rVV10": {"on_each_member's_sign": {"agree": 4, "disagree": 0}, "on_each_pair's_order": {"agree": 6, "disagree": 0}, "mean_difference": 2.53, "mean_absolute_difference_as_percent_of_the_mean_size": 7.0, "mean_absolute_difference_in_changes_between_members_as_percent_of_their_mean_size": 34.1}}}, {"quantity": "1000 over the mean static permittivity", "methods_and_checks": ["DFT in VASP at 0 K, in small ordered cells, from structures that the learned potential PET-MAD proposed. Each functional has its own relaxations. A ferroelectric cell's permittivity is that of one frozen domain. So a dopant or strain that makes it more polar can lower it here, and yet raise it at room temperature, by bringing the Curie point nearer. No such permittivity has a check against measurements. Of the checks against measurements that bear on such cells, r²SCAN+rVV10 passed 1 and missed 4, as the members' records say. It missed the check of changes with doping and alloying. A doped cell is one arrangement in one shape of cell, either of which can decide the sign of a change."], "members": [{"member": "Hf", "note": "By formal charges, its ions' shifts give a polarisation in µC/cm² of 1.9 in r²SCAN+rVV10, 2.3 in PBEsol and 1.9 in the LDA. Its own record lists a doubt.", "r²SCAN+rVV10": 14.8, "PBEsol": 13.2, "LDA": 14.0}, {"member": "Si", "r²SCAN+rVV10": 13.6, "PBEsol": 13.1, "LDA": 19.7}, {"member": "Sn", "note": "By formal charges, its ions' shifts give a polarisation in µC/cm² of 0.8 in r²SCAN+rVV10, 1.4 in PBEsol and 0 in the LDA. Its own record lists a doubt.", "r²SCAN+rVV10": 11.6, "PBEsol": 11.0, "LDA": 12.2}, {"member": "Zr", "note": "By formal charges, its ions' shifts give a polarisation in µC/cm² of 2.2 in r²SCAN+rVV10, 2.4 in PBEsol and 2.1 in the LDA. Its own record lists a doubt.", "r²SCAN+rVV10": 15.4, "PBEsol": 13.6, "LDA": 14.7}], "agreement": {"margin": 0.4, "all methods": {"on_each_member's_sign": {"agree": 4, "disagree": 0}, "on_each_pair's_order": {"agree": 3, "disagree": 2, "too_close_to_tell": 1}}, "PBEsol against r²SCAN+rVV10": {"on_each_member's_sign": {"agree": 4, "disagree": 0}, "on_each_pair's_order": {"agree": 4, "disagree": 0, "too_close_to_tell": 2}, "mean_difference": -1.13, "mean_absolute_difference_as_percent_of_the_mean_size": 8.1, "mean_absolute_difference_in_changes_between_members_as_percent_of_their_mean_size": 38.9}, "LDA against r²SCAN+rVV10": {"on_each_member's_sign": {"agree": 4, "disagree": 0}, "on_each_pair's_order": {"agree": 4, "disagree": 2}, "mean_difference": 1.3, "mean_absolute_difference_as_percent_of_the_mean_size": 14.8, "mean_absolute_difference_in_changes_between_members_as_percent_of_their_mean_size": 174.6}}}, {"quantity": "the permittivity between fields of ±1 MV/cm normal to the film", "methods_and_checks": ["DFT in VASP at 0 K, in small ordered cells, from structures that the learned potential PET-MAD proposed. Each functional has its own relaxations. Of the checks against measurements that bear on such cells, r²SCAN+rVV10 passed none and missed 1, as the members' records say. A doped cell is one arrangement in one shape of cell, either of which can decide the sign of a change."], "members": [{"member": "Hf", "note": "Its own record lists a doubt.", "r²SCAN+rVV10": 31.5, "PBEsol": 34.7, "LDA": 29.2}, {"member": "Si", "r²SCAN+rVV10": 23.0, "PBEsol": 24.3, "LDA": 23.0}, {"member": "Sn", "note": "Its own record lists a doubt.", "r²SCAN+rVV10": 26.5, "PBEsol": 29.4, "LDA": 23.4}, {"member": "Zr", "note": "Its own record lists a doubt.", "r²SCAN+rVV10": 32.5, "PBEsol": 35.4, "LDA": 30.0}], "agreement": {"margin": 0.9, "all methods": {"on_each_member's_sign": {"agree": 4, "disagree": 0}, "on_each_pair's_order": {"agree": 4, "disagree": 0, "too_close_to_tell": 2}}, "PBEsol against r²SCAN+rVV10": {"on_each_member's_sign": {"agree": 4, "disagree": 0}, "on_each_pair's_order": {"agree": 5, "disagree": 0, "too_close_to_tell": 1}, "mean_difference": 2.58, "mean_absolute_difference_as_percent_of_the_mean_size": 9.1, "mean_absolute_difference_in_changes_between_members_as_percent_of_their_mean_size": 17.0}, "LDA against r²SCAN+rVV10": {"on_each_member's_sign": {"agree": 4, "disagree": 0}, "on_each_pair's_order": {"agree": 4, "disagree": 0, "too_close_to_tell": 2}, "mean_difference": -1.98, "mean_absolute_difference_as_percent_of_the_mean_size": 7.0, "mean_absolute_difference_in_changes_between_members_as_percent_of_their_mean_size": 28.4}}}, {"quantity": "the gap, in eV", "methods_and_checks": ["DFT in VASP at 0 K, in small ordered cells, from structures that the learned potential PET-MAD proposed. Each functional has its own relaxations, but for the hybrids and any G₀W₀, which are on the r²SCAN+rVV10 structures. Of the checks against measurements that bear on such cells, HSE06 passed 1 and missed none, as the members' records say. A doped cell is one arrangement in one shape of cell, either of which can decide the sign of a change."], "members": [{"member": "Hf", "note": "Its own record lists a doubt.", "r²SCAN+rVV10": 2.48, "PBEsol": 2.11, "LDA": 1.99, "HSE06": 3.63, "dielectric-dependent hybrid": 3.54}, {"member": "Si", "r²SCAN+rVV10": 2.09, "PBEsol": 1.72, "LDA": 1.66, "HSE06": 3.24, "dielectric-dependent hybrid": 3.13}, {"member": "Sn", "note": "Its own record lists a doubt.", "r²SCAN+rVV10": 2.4, "PBEsol": 2.03, "LDA": 1.96, "HSE06": 3.57, "dielectric-dependent hybrid": 3.46}, {"member": "Zr", "note": "Its own record lists a doubt.", "r²SCAN+rVV10": 2.49, "PBEsol": 2.11, "LDA": 1.99, "HSE06": 3.64, "dielectric-dependent hybrid": 3.54}], "agreement": {"margin": 0.02, "all methods": {"on_each_member's_sign": {"agree": 4, "disagree": 0}, "on_each_pair's_order": {"agree": 5, "disagree": 0, "too_close_to_tell": 1}}, "PBEsol against r²SCAN+rVV10": {"on_each_member's_sign": {"agree": 4, "disagree": 0}, "on_each_pair's_order": {"agree": 5, "disagree": 0, "too_close_to_tell": 1}, "mean_difference": -0.373, "mean_absolute_difference_as_percent_of_the_mean_size": 15.8, "mean_absolute_difference_in_changes_between_members_as_percent_of_their_mean_size": 2.3}, "LDA against r²SCAN+rVV10": {"on_each_member's_sign": {"agree": 4, "disagree": 0}, "on_each_pair's_order": {"agree": 5, "disagree": 0, "too_close_to_tell": 1}, "mean_difference": -0.465, "mean_absolute_difference_as_percent_of_the_mean_size": 19.7, "mean_absolute_difference_in_changes_between_members_as_percent_of_their_mean_size": 20.3}, "HSE06 against r²SCAN+rVV10": {"on_each_member's_sign": {"agree": 4, "disagree": 0}, "on_each_pair's_order": {"agree": 5, "disagree": 0, "too_close_to_tell": 1}, "mean_difference": 1.16, "mean_absolute_difference_as_percent_of_the_mean_size": 48.8, "mean_absolute_difference_in_changes_between_members_as_percent_of_their_mean_size": 4.7}, "dielectric-dependent hybrid against r²SCAN+rVV10": {"on_each_member's_sign": {"agree": 4, "disagree": 0}, "on_each_pair's_order": {"agree": 5, "disagree": 0, "too_close_to_tell": 1}, "mean_difference": 1.05, "mean_absolute_difference_as_percent_of_the_mean_size": 44.5, "mean_absolute_difference_in_changes_between_members_as_percent_of_their_mean_size": 5.5}}}]}